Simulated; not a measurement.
{"formula": "ZrSnTe", "space_group": "P4/nmm", "property": "dilute substitutional solute", "of": {"solute": "Si"}, "method": {"name": "r²SCAN supercell, relaxed in a fixed cell and corrected for its strain", "program": "dft", "known_error": "In pure non-magnetic metals, plain r²SCAN missed 22 measured heats of solution by 0.13 eV on average and up to 0.5, 32 changes of volume by 0.6 Å³ and up to 3.8, with transition metals' the worst, and 18 bindings with a vacancy by 0.07 eV and up to 0.2, and all three heats at saturation were 0.3 to 0.7 eV too high; no compound was checked."}, "notes": ["One atom of Si took the place of one of Sn or Te or Zr in a supercell of 48 atoms that repeats every 11.6 Å, and the atoms were relaxed in the fixed cell. Each of three unlike sites was calculated.", "The values leave out spin–orbit coupling."], "values": {"replaces": "Sn", "heat_of_solution_from_its_element_eV": -0.25, "chemical_potential_of_the_replaced_atom_for_that_heat_from_its_element_eV": -0.2, "heat_of_solution_at_saturation_eV": 0.42, "change_of_volume_Å3_per_solute_atom": -10.6}, "structure": {"origin_choice": 2, "cell": {"a": 4.095, "c": 8.785}, "sites": [["Zr", "2c", 0.25, 0.25, 0.2635], ["Sn", "2a", 0.75, 0.25, 0], ["Te", "2c", 0.25, 0.25, 0.6198]], "relaxed_in": "r²SCAN", "starting_structure": "a calculated one from the Materials Project"}, "ground_state": {"method": "r²SCAN", "program": "dft", "energy_above_hull_meV_per_atom": 0, "magnetic_order": "none"}, "notes_on_the_results": {"notes": ["Its heat of solution on Sn is −0.25 eV, counted from Si (space group Fd-3m), so dissolving it gives off heat. That is for the growth of the host that favours the solute most, with a chemical potential, counted from the element at 0 K, of −0.20 eV for Sn, in equilibrium with solid Zr₅Sn₄ from the Materials Project and solid Zr₃Te₄ (structure by analogy). The heat would be 0.68 eV on Te and 2.21 eV on Zr, in the growth that favours each. So those differences needn't be site preferences. The Si prefers the site of Sn to that of Te by 0.95 eV where the host is grown poorest in Sn, the site of Sn to that of Te by 0.85 eV where it is poorest in Te, and the site of Sn to that of Te by 1.03 eV where it is poorest in Zr. At saturation the heat on Sn is 0.42 eV, with chemical potentials, counted from the elements at 0 K, of −0.47 eV for Si and 0.00 eV for Sn, in equilibrium with elemental Sn, solid ZrTe₂ from the Materials Project and solid ZrSi from the Materials Project. The higher the heat at saturation, the less dissolves.", "With the Si on Sn, relaxing moves the nearest atoms: 4 Sn by 0.08 Å inwards; 4 Zr by 0.09 Å inwards. The Si stays on the site, and as nearest neighbours has 4 Sn at 2.81 Å and 4 Zr at 3.01 Å. By the cell's stress and the host's bulk modulus, each atom of Si would shrink the crystal by 10.6 Å³, or 43% of a mean atom's volume. For the fixed cell's strain, 0.02 eV has been taken off its energy there. This state has no moments, and no run started with one on the solute.", "On Te the Si would change the volume by −8.8 Å³, and has 5 Zr at 2.88 to 3.25 Å and 4 Te at 3.61 Å. On Zr it would change the volume by +6.9 Å³, and has 4 Sn at 2.81 Å and 5 Te at 3.29 to 3.61 Å.", "No site between the atoms was calculated. Each cell was relaxed again after the Si had been pushed 0.3 Å off its place, so that no symmetry could hold it. That gained no more than 0.02 eV. A lower form may still have been missed. Zero-point motion and the entropy of vibrations are left out."]}, "run_times": {"this_property": ["Choice of a supercell: 4 s on 16 vCPUs (AMD EPYC).", "r²SCAN single point, 3 runs (6 atoms, 1,000 k-points): 17 to 19 s each on 4 vCPUs (AMD EPYC), summing to 54 s.", "r²SCAN single point, 6 runs (48 atoms): from 34 s (16 k-points, spin-polarised) to 72 s (5×5×5 k-mesh) on 16 vCPUs (AMD EPYC), summing to 5.1 min.", "r²SCAN relaxation in a fixed cell, 9 runs (48 atoms, 16 k-points): from 22 s (4 steps) to 86 s (6 steps) on 16 vCPUs (AMD EPYC), summing to 6.2 min.", "Together these used 3.1 vCPU-hours.", "Its runs, timed or not, include those on the perfect crystal, but not any shared ones behind its elements' energies and its competing phases."]}}